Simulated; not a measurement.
{"formula": "Sc2S3", "space_group": "R-3", "property": "lattice thermal conductivity", "of": {"temperature_K": 600}, "method": {"name": "the phonons' Boltzmann equation with three-phonon, four-phonon and isotope scattering, and wave-like tunnelling between branches, on forces from r²SCAN", "program": "The DFT code, phono3py 4.13 and FourPhonon 1.3, with our own scripts for the force constants", "known_error": "In our test of r²SCAN near 300 K on 44 crystals that are bonded in three dimensions, it lay typically 13% above single crystals' measured values and 50% above polycrystals', and one in ten was off by a factor of 2."}, "notes": ["The conductivity is a mean over directions, for the perfect lattice as it is at 0 K, whether or not that survives to this temperature.", "The force constants were fitted to the forces in 142 randomly displaced supercells, with Born charges found by perturbation theory with r²SCAN.", "The strongest bonds set the cubic forces' share, which says little of a loosely held atom.", "The carriers' medians are weighted by the heat that each mode carries, and that of the free path needn't be the product of the other two. These medians follow whichever modes still carry the heat, so more scattering can raise them.", "Branches are counted from the lowest at each wavevector.", "The phonons' mesh has 1,089 wavevectors, and a listed mode's share of the heat is that of all its equivalent wavevectors together. The modes nearest Γ also stand for the longer waves that the mesh misses, so their shares, and those of the lowest frequencies, depend on the mesh.", "Tunnelling between branches is in the conductivity, and is left out of the shares of the heat and of the medians.", "An element's sites are numbered in the order in which the structure lists them.", "Wavevectors q are in the reciprocal axes of the conventional cell.", "The remaining notes are on the crystal's structure and ground state.", "The gap in r²SCAN is typically 20 to 30% too narrow, by our tests."], "caution": "The crystal's structure or ground state is in some doubt; see the notes after the results.", "values": {"conductivity_W_per_m_K": 2.9, "conductivity_by_axis_W_per_m_K": {"a": 3.3, "b": 3.3, "c": 2.2}, "isotopically_pure_conductivity_W_per_m_K": 2.9, "conductivity_in_100_nm_grains_W_per_m_K": 2.2, "conductivity_by_axis_within_one_100_nm_grain_W_per_m_K": {"a": 2.5, "b": 2.5, "c": 1.6}, "frequency_below_which_heat_is_carried_in_100_nm_grains_cm-1": {"50%": 78, "90%": 210}, "percent_of_heat_by_the_lowest_three_branches_in_100_nm_grains": 76, "lattice_thermal_diffusivity_mm2_per_s": 1.6, "isochoric_heat_capacity_MJ_per_m3_K": 1.85, "heat_carriers": {"median_free_path_nm": 20, "median_speed_km_per_s": 3.4, "median_lifetime_ps": 5.0, "percent_of_heat_capacity_that_carries_half_the_heat": 0.78}, "frequency_below_which_heat_is_carried_cm-1": {"50%": 66, "90%": 171}, "percent_of_heat_by_frequency_cm-1": {"0 to 25": 8, "25 to 50": 28, "50 to 75": 23, "75 to 100": 17, "100 to 125": 8, "125 to 150": 3, "150 to 175": 3, "175 to 200": 2, "200 to 225": 2, "225 to 250": 2, "over 250": 4}, "percent_of_heat_by_branch": {"1": 20, "2": 30, "3": 32, "4": 2, "5": 1, "6": 1, "7 to 30": 13}, "modes_that_carry_the_most_heat": [{"branch": 3, "at": "q = (1/11, 0, 0)", "equivalent_wavevectors": 6, "frequency_cm-1": 36, "speed_km_per_s": 6.5, "lifetime_ps": 29, "percent_of_heat": 8.5}, {"branch": 2, "at": "q = (1/11, 0, 0)", "equivalent_wavevectors": 6, "frequency_cm-1": 21, "speed_km_per_s": 3.9, "lifetime_ps": 49, "percent_of_heat": 5.0}, {"branch": 1, "at": "q = (1/11, 0, 1/3)", "equivalent_wavevectors": 6, "frequency_cm-1": 30, "speed_km_per_s": 3.5, "lifetime_ps": 32, "percent_of_heat": 2.7}, {"branch": 3, "at": "q = (0, 0, 1/3)", "equivalent_wavevectors": 2, "frequency_cm-1": 38, "speed_km_per_s": 6.0, "lifetime_ps": 22, "percent_of_heat": 2.4}, {"branch": 2, "at": "q = (0, 1/11, 1/3)", "equivalent_wavevectors": 6, "frequency_cm-1": 30, "speed_km_per_s": 3.5, "lifetime_ps": 26, "percent_of_heat": 2.2}, {"branch": 3, "at": "q = (1/11, 1/11, 0)", "equivalent_wavevectors": 6, "frequency_cm-1": 62, "speed_km_per_s": 6.3, "lifetime_ps": 9.6, "percent_of_heat": 2.1}, {"branch": 3, "at": "q = (1/11, 0, 1/3)", "equivalent_wavevectors": 6, "frequency_cm-1": 51, "speed_km_per_s": 5.9, "lifetime_ps": 8.5, "percent_of_heat": 2.0}, {"branch": 1, "at": "q = (1/11, 0, 0)", "equivalent_wavevectors": 6, "frequency_cm-1": 19, "speed_km_per_s": 3.5, "lifetime_ps": 20, "percent_of_heat": 1.7}], "heat_capacity_weighted_anharmonic_linewidth_percent_of_frequency": 3.2, "cubic_forces_at_classical_thermal_displacements_percent_of_harmonic": 25, "four_phonon_percent_of_heat_carrying_phonons_scattering": 8, "tunnelling_percent_of_conductivity": 13}, "structure": {"cell": {"a": 6.425, "c": 18.255}, "sites": [["Sc", "3a", 0, 0, 0], ["Sc", "3b", 0, 0, 0.5], ["Sc", "6c", 0, 0, 0.1816], ["S", "18f", 0.0121, 0.3202, 0.0884]], "relaxed_in": "r²SCAN", "starting_structure": "a calculated one from the Alexandria database"}, "ground_state": {"method": "r²SCAN", "program": "dft", "energy_above_hull_meV_per_atom": 22, "magnetic_order": "none"}, "notes_on_the_results": {"notes": ["The conductivity would be 8% higher without four-phonon scattering, and unchanged in the relaxation-time approximation.", "Our own correction for the longest sound waves, which phono3py's mesh samples poorly, gives 11% of the conductivity.", "The grains' walls are taken to scatter every phonon. The conductivity in grains includes 0.36 W/(m K) of tunnelling, which was calculated again with the walls' scattering added to the modes' widths. The values by axis within one grain include tunnelling.", "Tunnelling isn't calculated again for the mean values without four-phonon scattering and with one isotope of each element, but is held at 0.36 W/(m K).", "By the fitted force constants, the lowest optical mode at Γ is 131 cm⁻¹, with 70% of its kinetic energy on Sc (49% on Sc2 and 22% on Sc3) and 30% on S; and the lowest mode of the waves that double the cell, at q = (0, 0, 3/2), is 69 cm⁻¹, moving the atoms mostly perpendicular to c, with 52% of its kinetic energy on S and 48% on Sc (35% on Sc3 and 13% on Sc2). A mode can be low because its atoms are heavy, so these shares needn't show which atom is held most loosely.", "A separate calculation of its harmonic spectrum, by frozen waves, found no imaginary mode at its own wavevectors.", "The remaining notes are on the crystal's structure and ground state.", "The crystal lies 22 meV per atom above another structure of this formula, one from the Materials Project in space group Fddd."]}, "run_times": {"this_property": ["Drawing of randomly displaced supercells: 2 s on 4 vCPUs (Intel Xeon).", "r²SCAN single point, 114 runs: from 6 s (50 atoms, 6 k-points) to 19 s (50 atoms, 12 k-points) on 16 vCPUs (AMD EPYC), summing to 20 min.", "r²SCAN single point, 32 runs (30 atoms): from 17 s (9 k-points) to 24 s (12 k-points) on 4 vCPUs (AMD EPYC), summing to 11 min.", "r²SCAN DFPT permittivity and Born charges with their ground state (10 atoms, 81 k-points, further k-points of its own for the field's response): 19 s on 16 vCPUs (AMD EPYC).", "phono3py and FourPhonon, phonon Boltzmann transport with three-phonon scattering and randomly sampled four-phonon processes, after a fit of force constants to given forces (10 atoms, 1,089 three-phonon q-points): 3.8 min on 16 vCPUs (AMD EPYC).", "Together these used 7.2 vCPU-hours."]}}